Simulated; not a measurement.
{"formula": "Cs2ZnGe3S8", "space_group": "P2_1/c", "property": "the band gap in LAK, TASK, mTASK or HLE17, semilocal stand-ins for a hybrid", "method": {"name": "a meta-GGA made for gaps, starting from the crystal as relaxed in r²SCAN+rVV10", "program": "VASP 6.6.1", "settings": {"functional": "mTASK"}, "run_in": "mTASK", "in_general": "Each meta-GGA is self-consistent on the ground state's structure and magnetic order, without spin–orbit coupling. Against measured gaps, our mean signed errors for s–p semiconductors and for insulators over 4.5 eV were: TASK +0.1 and −0.5 eV, mTASK +0.4 and +0.5, LAK −0.2 and −2.4, HLE17 −0.3 and −1.7, and r²SCAN −0.6 and −2.5. All were low for oxides with empty d shells, and TASK averaged −0.7 in oxides and fluorides. VASP gives the levels, and our own scripts find the band edges. Any check in GPAW calls Libxc through a wrapper of our own for LAK and HLE17, and makes some of its PAW files afresh."}, "values": {"band_gap_in_mTASK_in_eV": 3.4, "excess_of_the_least_direct_gap_over_the_band_gap_in_mTASK_in_eV": 0.08}, "structure": {"cell": {"a": 7.254, "b": 16.974, "c": 15.147, "beta": 125.58}, "sites": [["Cs", "4e", 0.1738, 0.0588, 0.3909], ["Cs", "4e", 0.2118, 0.6523, 0.4404], ["Zn", "4e", 0.1977, 0.1462, 0.7375], ["Ge", "4e", 0.3107, 0.6467, 0.7697], ["Ge", "4e", 0.4689, 0.0217, 0.1966], ["Ge", "4e", 0.4718, 0.6843, 0.207], ["S", "4e", 0.1984, 0.6453, 0.8757], ["S", "4e", 0.1578, 0.5433, 0.6508], ["S", "4e", 0.157, 0.7501, 0.1521], ["S", "4e", 0.3261, 0.0333, 0.8474], ["S", "4e", 0.317, 0.2358, 0.3357], ["S", "4e", 0.3515, 0.1417, 0.12], ["S", "4e", 0.3463, 0.5638, 0.1297], ["S", "4e", 0.32, 0.1483, 0.6264]], "relaxed_in": "r²SCAN+rVV10", "starting_structure": "a calculated one from the Open Quantum Materials Database"}, "notes_on_the_results": {"notes": ["Band gap in mTASK, by VASP, on the structure that r²SCAN+rVV10 gave: 3.40 eV, indirect, from a point near k = (0.5, 0, −0.72) to Γ. The least direct gap is 3.49 eV, at Γ. Here k is in the reciprocal axes of the conventional cell.", "Band gap in r²SCAN+rVV10 itself, by our DFT code in the ground state: 2.41 eV, indirect, from a point near k = (0.5, 0, −0.72) to Γ."]}, "run_times": {"this_calculation": ["VASP, mTASK ground state and band-edge search (56 atoms, 8 k-points): 3.1 h on 16 vCPUs (Intel Xeon)."]}}